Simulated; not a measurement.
{"formula": "BaNiGe", "space_group": "P2_13", "property": "electric field gradients and quadrupole couplings", "method": {"name": "r²SCAN", "program": "our DFT code", "known_error": "In our tests on 74 crystals, 83 quadrupole couplings of various elements lay typically 10% from the measured ones, and within 25% four times in five, though small ones can be far off."}, "notes": ["The gradients are for atoms at rest. Vzz is the tensor's principal value of largest size. A coupling is the size of eQVzz/h, for the isotope's tabulated quadrupole moment Q (Stone, IAEA, INDC(NDS)-0833, 2021).", "The gradient at Ni is less sure than the known error says. In our repeats of gradients over 0.3 × 10²¹ V/m² that passed our other checks, our DFT code's and VASP's sizes differed by over a quarter at 17 of 48 sites of Ni and 12 of 44 of Ir, against 4% of all others."], "caution": "Some of these results are doubtful; see the notes after them.", "structure": {"cell": {"a": 6.565}, "sites": [["Ba", "4a", 0.1042, 0.1042, 0.1042], ["Ni", "4a", 0.8464, 0.8464, 0.8464], ["Ge", "4a", 0.4014, 0.4014, 0.4014]], "relaxed_in": "r²SCAN", "starting_structure": "a calculated one from the Open Quantum Materials Database"}, "values": {"sites": {"Ba": {"Vzz_1e21_V_per_m2": -5.3, "asymmetry": 0.0, "Vzz_axis": "along ⟨111⟩ (towards a neighbouring Ni)", "isotope": "137Ba", "quadrupole_coupling_size_MHz": 30.2, "highest_NQR_line_MHz": 15.1}, "Ni": {"Vzz_1e21_V_per_m2": 1.4, "asymmetry": 0.0, "isotope": "61Ni", "quadrupole_coupling_size_MHz": 5.47, "highest_NQR_line_MHz": 2.74}, "Ge": {"Vzz_1e21_V_per_m2": 11.2, "asymmetry": 0.0, "isotope": "73Ge", "quadrupole_coupling_size_MHz": 53.1, "highest_NQR_line_MHz": 8.85}}}, "ground_state": {"method": "r²SCAN", "program": "our DFT code", "energy_above_hull_meV_per_atom": 0, "magnetic_order": "none"}, "notes_on_the_results": {"notes": ["Among the atoms of Ba, Vzz lies along 4 different directions.", "At Ni and Ge, a coarser mesh of k-points may change the gradient by up to a quarter, or by 0.04 × 10²¹ V/m² where it is small."]}, "run_times": {"this_property": ["Our DFT code, r²SCAN single point with electric field gradients, 2 runs (12 atoms): 30 s (432 k-points) and 39 s (686 k-points) on 4 vCPUs (AMD EPYC)."]}}